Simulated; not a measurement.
{"formula": "Pt2FeAl", "space_group": "P4/mmm", "property": "orbital make-up of the electronic states", "method": {"name": "r²SCAN, with Löwdin's projections of the states", "program": "our DFT code", "known_error": "In our tests on 61 crystals, our DFT code and VASP agreed within 0.05 eV on a centre and 1 point on a share nine times in ten, but another choice of orbitals often changes a share by 10 to 60% of itself, and typically moves a centre by 0.1 eV, or by 0.3 for an early metal's d and 0.7 for a metal's p."}, "notes": ["Our DFT code projects the states on free atoms' orbitals, made orthogonal by Löwdin's method, and our own script averages over energy, so counts and shares are approximate.", "A shell's centre is the mean energy of the middle 80% of its filled states, over all its element's atoms, and its marks are the means around their 10% and 90% points. Its count includes its share of the bonds, so a formally empty shell has one too.", "Energies are from the Fermi level, and states are counted down to −12 eV, or −17 for Al 3p. A shell may have gaps between its marks, so its centre is a mean and needn't be a level. Weight in a distant band can pull a mark far out, and the centre too.", "Densities of states are of both spins, and are converged to about 5%, except beside narrow peaks and in dips. Those at the Fermi level are averaged over about 0.1 eV, so beside a steep edge they take in its tail.", "The rest of the states lies in shells that aren't named, such as most elements' outer s, or in no orbital, as between the atoms. Most metals' empty p shells aren't projected on, so their neighbours' counts and shares take in part of that weight.", "These states are calculated without spin–orbit coupling, which would split Pt 5d.", "The remaining notes are on the crystal's structure and ground state.", "r²SCAN puts the magnetic metals Cr, Fe and Co too low in energy beside many of their compounds, so one that has been made can seem unstable, most of all where that element is among its competing phases.", "r²SCAN can give a metal moments that are too large, or that the real one lacks, and can choose the wrong order."], "caution": "The crystal's structure or ground state is in some doubt; see the notes after the results.", "structure": {"cell": {"a": 2.795, "c": 7.213}, "sites": [["Pt", "2g", 0, 0, 0.2606], ["Fe", "1c", 0.5, 0.5, 0], ["Al", "1d", 0.5, 0.5, 0.5]], "relaxed_in": "r²SCAN", "starting_structure": "a calculated one from the Alexandria database"}, "values": {"filled_shells": {"Pt 5d": {"electrons_per_atom": 9.0, "centre_eV": -4.33, "lower_mark_eV": -6.6, "upper_mark_eV": -2.1}, "Fe 3d": {"electrons_per_atom": 6.5, "centre_eV": -3.4, "lower_mark_eV": -5.6, "upper_mark_eV": -0.8}, "Al 3p": {"electrons_per_atom": 2.3, "centre_eV": -5.37, "lower_mark_eV": -9.2, "upper_mark_eV": -1.2}}, "states_at_the_fermi_level_per_eV_per_atom": 0.34, "mean_states_per_eV_per_atom_in_ranges_from_the_fermi_level": {"−1.5 to 0 eV": 0.42, "−0.3 to 0 eV": 0.37, "0 to 0.3 eV": 0.38, "0 to 1.5 eV": 0.64}, "shares_at_the_fermi_level_percent": {"Fe 3d": 52, "Pt 5d": 20, "Al 3p": 10, "the rest": 17}, "states_at_the_fermi_level_per_eV_per_atom_of_its_element": {"Pt 5d": 0.14, "Fe 3d": 0.71, "Al 3p": 0.14}}, "ground_state": {"method": "r²SCAN", "program": "our DFT code", "energy_above_hull_meV_per_atom": 25, "magnetic_order": "antiferromagnetic", "kind_of_order_is_decided_in_this_method": false}, "notes_on_the_results": {"notes": ["Within 1.5 eV of the Fermi level the density of states, per eV and atom and averaged over about 0.1 eV, is highest (0.97) at +1.00 eV. Within 1.5 eV of the Fermi level it is lowest (0.33) at −1.25 eV.", "The remaining notes are on the crystal's structure and ground state.", "The magnetic order is undecided, since the lowest states are too close to rank with confidence."]}, "run_times": {"this_property": ["Our DFT code, r²SCAN single point with density of states (8 atoms, 507 k-points, 2,645-point k-mesh for the density of states, spin-polarised): 16 s on 16 vCPUs (AMD EPYC)."]}}